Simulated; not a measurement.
{"formula": "BaPb2IF5", "space_group": "P4/nmm", "property": "Bader charges", "method": {"name": "r²SCAN, with Bader's analysis of the density", "program": "our DFT code", "known_error": "In our tests on over 100 crystals, our DFT code's and VASP's mean charges of an element differed by 0.01 e in the median, and by about 0.3 e at most, in perchlorates, where our DFT code's match a calculation with all the electrons."}, "notes": ["A Bader charge is not an oxidation state: in a salt it's usually smaller, and in an alloy it also counts how the atoms share the space.", "Our own script averages the atoms' charges, and gives any maximum of the density on a bond between two like atoms of a non-metal or metalloid to those atoms.", "The values leave out spin–orbit coupling.", "The remaining notes are on the crystal's structure and ground state.", "Without spin–orbit coupling, the gap in r²SCAN of a halide of Tl or Pb is typically about 10% too narrow.", "With spin–orbit coupling a gap in r²SCAN is usually too narrow, so it needn't be nearer the real one than the gap without."], "values": {"mean_charges_e": {"Ba": 1.75, "Pb": 1.48, "I": -0.67, "F": -0.81}, "mean_basin_volumes_Å3": {"Ba": 23.1, "Pb": 22.8, "I": 45.6, "F": 13.8}}, "structure": {"origin_choice": 2, "cell": {"a": 6.05, "c": 10.006}, "sites": [["Ba", "2a", 0.75, 0.25, 0], ["Pb", "2c", 0.25, 0.25, 0.2629], ["Pb", "2c", 0.25, 0.25, 0.6961], ["I", "2b", 0.75, 0.25, 0.5], ["F", "2c", 0.25, 0.25, 0.0344], ["F", "8j", 0.0141, 0.0141, 0.8222]], "relaxed_in": "r²SCAN", "starting_structure": "a calculated one from the Materials Project"}, "ground_state": {"method": "r²SCAN", "program": "our DFT code", "energy_above_hull_meV_per_atom": 0, "magnetic_order": "none"}, "run_times": {"this_property": ["Our DFT code, r²SCAN single point with Bader charges (18 atoms, 100 k-points): 23 s on 4 vCPUs (AMD EPYC)."]}}